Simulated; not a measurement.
{"formula": "La4NiSe3", "space_group": "P2/c", "property": "plasma frequency and Fermi velocity", "method": {"name": "r²SCAN+rVV10", "program": "The DFT code and BoltzTraP2 26.3.1", "known_error": "In our tests on 28 metals, its plasma frequencies missed the measured ones by 13% in the median and were mostly too high, most of all in the magnets Fe and FeSn, at 1.7 and 2.6 times the measured."}, "notes": ["BoltzTraP2 interpolated the bands from 389 irreducible k-points. The sums over the Fermi surface are at 300 K, without spin–orbit coupling. The plasma frequency is Drude's, unscreened. All electrons are taken to have one mean free path λ, which isn't calculated. Correlations that make electrons heavier are left out."], "values": {"plasma_frequency_eV": 1.48, "rms_fermi_velocity_1e5_m_per_s": 2.17, "resistivity_times_mean_free_path_1e-16_ohm_m2": 52.4, "lowest_plasma_frequency_eV": 1.45, "highest_plasma_frequency_eV": 1.52, "resistivity_times_mean_free_path_along_best_axis_1e-16_ohm_m2": 49.9, "resistivity_times_mean_free_path_along_worst_axis_1e-16_ohm_m2": 57.0}, "structure": {"cell": {"a": 7.469, "b": 8.646, "c": 7.258, "beta": 108.28}, "sites": [["La", "4g", 0.2255, 0.1186, 0.0173], ["La", "4g", 0.2455, 0.3661, 0.4951], ["Ni", "2e", 0, 0.1266, 0.25], ["Se", "2e", 0, 0.6223, 0.25], ["Se", "2f", 0.5, 0.38, 0.25], ["Se", "2f", 0.5, 0.8738, 0.25]], "relaxed_in": "r²SCAN+rVV10", "starting_structure": "a calculated one from the Alexandria database"}, "ground_state": {"method": "r²SCAN+rVV10", "program": "dft", "energy_above_hull_meV_per_atom": 43, "magnetic_order": "none"}, "notes_on_the_results": {"notes": ["The plasma frequency is 1.52 eV along b, 1.46 at 17° from the normal to the bc plane and 1.45 at 17° from c, with a root mean square of 1.48. On their own k-mesh, these sums have 0.49 states per eV and atom at the Fermi level.", "The resistivity times λ is 49.9 × 10⁻¹⁶ Ω m² along b, 50.9 at 8° from [101] and 57.0 at 7° from [10−1], with a harmonic mean of 52.4."]}, "run_times": {"this_property": ["r²SCAN+rVV10 single point with band energies, 5 runs (16 atoms, 120 k-points): from 19 s (bands at 62 k-points) to 93 s (bands at 320 k-points) on 16 vCPUs, summing to 4.6 min.", "BoltzTraP2, band interpolation and Boltzmann transport, 3 runs (16 atoms, 8 bands): from 2 s (62 irreducible k-points) to 3 s (389 irreducible k-points) on 4 vCPUs (Intel Xeon), summing to 7 s.", "Together these used 74 vCPU-minutes."]}}